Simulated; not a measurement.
{"formula": "SrIr2O6", "space_group": "P-31m", "property": "surface energy and band edges", "of": {"face": "(0 0 0 1)", "termination": "half a plane of Sr, with 3 O at 1.60 Å beneath it as cut"}, "method": {"name": "r²SCAN on a slab, with HSE06 for the band edges that are marked so", "program": "dft", "known_error": "Magnets with a gap are untested, and on ten faces of other crystals ionisation energies were on average 0.8 eV too low in r²SCAN and 0.4 eV off in HSE06, and up to 1.7 and 1.1 too low."}, "notes": ["The slab was started in the crystal's magnetic order, and no other was tried at the face.", "The band edges are the crystal's own, and leave out the face's states in the gap.", "The moments are sizes, for each element's outermost atoms, however deep those lie. Each is within a sphere whose radius is about 0.4 of its atom's shortest bond, so a change in that bond at the face changes the value by that alone.", "The cut leaves half of one plane on each side, and a face that ends in a whole plane can have very different values.", "The cut breaks 12.6 Sr–O (2.52 Å) bonds per nm², for the two new faces together.", "The slab's atoms weren't shaken in DFT, so any distortion that orders the orbitals at the face may have been missed. In our tests with a U on six faces whose ions have a choice of orbitals, shaking lowered two surface energies, by 12 and 23%.", "The slab is bare and stoichiometric. A learned potential (PET-OMat) chose its cut and starting positions, from which r²SCAN relaxed it, with its middle held. A reconstruction may have been missed.", "The remaining notes are on the crystal's structure and ground state.", "The ground state's two gaps alone don't show whether spin–orbit coupling has inverted the bands.", "With spin–orbit coupling a gap in r²SCAN is usually too narrow, unless the bands are inverted, so it needn't be nearer the real one than the gap without.", "The magnetic orders were compared without spin–orbit coupling, which is strong on Ir, and can change which is lowest.", "r²SCAN can choose the wrong magnetic order, or give one to a crystal that really has none."], "caution": "Some of these results are doubtful; see the notes after them.", "values": {"surface_energy_J_per_m2": 0.89, "ionisation_energy_eV": 3.07, "electron_affinity_eV": 2.74, "ionisation_energy_hse06_eV": 3.82, "electron_affinity_hse06_eV": 2.47, "gap_at_face_eV": 0.22, "filled_surface_states_above_valence_top_eV": 0.1, "tensile_surface_stress_averaged_over_directions_N_per_m": -0.8, "outer_atoms_move_out_from_slab_middle_A": {"Sr": -0.49}, "moment_within_spheres_of_topmost_atoms_μB": {"Ir": 0.66}, "their_moment_within_spheres_in_the_crystal_μB": {"Ir": 0.72}}, "structure": {"cell": {"a": 5.247, "c": 5.304}, "sites": [["Sr", "1a", 0, 0, 0], ["Ir", "2d", "1/3", "2/3", 0.5], ["O", "6k", 0.3707, 0, 0.3025]], "relaxed_in": "r²SCAN", "starting_structure": "a calculated one, made by putting other elements into a structure from the Materials Project or the Crystallography Open Database and relaxing it with the learned potential PET-OMat", "slab": {"atoms": 54, "thickness_A": 15.9, "surface_cell": {"a": 5.17, "b": 9.23, "gamma": 90.0}}}, "ground_state": {"method": "r²SCAN", "program": "dft", "energy_above_hull_meV_per_atom": 13, "magnetic_order": "antiferromagnetic", "kind_of_order_is_decided_in_this_method": false}, "notes_on_the_results": {"notes": ["The values leave out spin–orbit coupling, which takes the crystal's gap from 0.32 to 0.13 eV, and can move both band edges. If it inverts the bands, the real face may have states that cross the gap.", "The remaining notes are on the crystal's structure and ground state.", "The magnetic order is undecided, since the states that were compared may fill their orbitals differently.", "In its magnetic order, a distortion strains the crystal by up to 1.7% and shifts atoms by up to 0.04 Å, which is averaged out in the structure that is given.", "Without a U, the gap in r²SCAN of a compound with moments on an open d shell can be several times too narrow.", "By the formula's charges, its Ir has four 5d electrons, and in an octahedron spin–orbit coupling usually leaves such an ion with no moment (J = 0). So the real crystal may well have no moments on Ir, and no order of them. In our tests K₂OsBr₆ and Ba₂YIrO₆ kept their moments even with the coupling, though both are really non-magnetic (Warzanowski et al., doi:10.1103/PhysRevB.108.125120, 2023; and Hammerath et al., arXiv:1707.06027, 2017)."]}, "run_times": {"this_property": ["The learned potential PET-OMat, first guess at the structure, which DFT may not use (18 atoms): 9 s on 4 vCPUs (AMD EPYC).", "The learned potential PET-OMat, screening and relaxations of candidate slabs, 4 runs: from 85 s (at most 96 atoms, 1 face) to 6.4 min (at most 96 atoms, 12 faces) on 16 vCPUs, summing to 14 min.", "r²SCAN relaxation in a fixed cell, 6 runs (spin-polarised, cell with vacuum): from 44 s (36 atoms, 15 k-points, 7 steps) to 6.7 min (90 atoms, 6 k-points, 19 steps) on 16 vCPUs (AMD EPYC), summing to 19 min.", "r²SCAN single point, 12 runs (spin-polarised): from 10 s (18 atoms, 180 k-points) to 4.4 min (144 atoms, 12 k-points, cell with vacuum) on 16 vCPUs (AMD EPYC), summing to 14 min.", "r²SCAN single point with band energies, 4 runs (spin-polarised): from 9 s (18 atoms, 72 k-points, bands at 1 k-point) to 16 min (144 atoms, 12 k-points, bands at 14 k-points, cell with vacuum) on 16 vCPUs, summing to 22 min.", "r²SCAN single point with band energies (18 atoms, 32 k-points, bands at 1 k-point, spin-polarised): 17 s on 4 vCPUs (Intel Xeon).", "HSE06 single point with band energies (18 atoms, 32 k-points, bands at 5 k-points, spin-polarised): 56 s on 16 vCPUs (AMD EPYC).", "HSE06 single point, 2 runs (spin-polarised, cell with vacuum): 71 min (72 atoms, 6 k-points) and 4.8 h (90 atoms, 4 k-points) on 32 vCPUs (AMD EPYC).", "HSE06 single point (36 atoms, 8 k-points, spin-polarised, cell with vacuum): 42 min on 16 vCPUs (AMD EPYC).", "HSE06 single point, with its SCF unconverged (36 atoms, 8 k-points, spin-polarised, cell with vacuum): 5.6 min on 16 vCPUs (AMD EPYC).", "HSE06 single point, with its SCF unconverged (90 atoms, 4 k-points, spin-polarised, cell with vacuum): 39 min on 32 vCPUs (Intel Xeon).", "Together these used 243 vCPU-hours.", "These runs were for 3 cuts of its faces together."]}}